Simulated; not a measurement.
{"property": "binding energies and charge levels of a defect pair", "host": "bulk 2H-MoS₂", "formula": "MoS2", "space_group": "P6_3/mmc", "defect": "O on a site of S next to an interstitial H", "symbol": "O_S–H_i", "method": "The defects' values and the gaps are calculated by DFT, and not measured. The main ones are the hybrid HSE06's, with r²SCAN's beside them where those were obtained. The program is the DFT code, a plane-wave PAW code, at 420 eV, with one mean-value k-point in each supercell. In every functional the cell is held at the measured lattice, and the host's sites and the distances between them are r²SCAN's. At each charge r²SCAN relaxed many starts in the small cell (sites, bonds made or broken, spins and random moves), and the best of those in the main cell. HSE06 then relaxed the best few at the charges that might be stable, with further starts where a carrier might settle on one atom. Charged cells have Kumagai and Oba's correction (Phys. Rev. B 89, 195205), by our own code, with the static permittivity. Band edges are the perfect crystal's in the same functional, a hybrid's from a coarse mesh plus r²SCAN's change to a fine one, and they aren't shifted to the measured gap. As a check of the size, r²SCAN's lowest structures were relaxed again in the large cell. There is no spin–orbit coupling, dispersion term or vibrational energy. Each run's spin is collinear and fixed. Open shells with no net spin were tried only on dangling bonds in a covalent crystal, or where some moments had turned over by themselves. Holes on separate anions were mostly tried only with parallel spins, so their net spin is undecided.", "known_error": "Against 60 measured levels of pairs, most of them in Si and none a deep one in an oxide, this method's HSE06 missed by 0.09 eV on average and by at most 0.42, so close levels or spins may be in the wrong order, and 14 of the 60 came out metastable or at or beyond a band's edge. Against 18 measured binding energies HSE06 missed by 0.21 eV on average and by at most 0.74, nearly always binding too strongly. Other functionals' values weren't checked against measurements. Levels in wide-gap oxides and nitrides are probably less sure, since they move with the share of exact exchange. The large cell moved about 95% of r²SCAN's levels and bindings by 0.09 eV or less, though it tends to move a layered host's further. Searching 61 defects again, with three times the random moves, found a lower state in HSE06 for 5 of them, by 0.2 to 0.5 eV, and at 7 of 183 stable charges.", "definitions": "The two parts are nearest neighbours of their kinds of site, and an interstitial lies beside its partner or on an atom beside it. A binding energy is the separate parts' energy less the pair's, so it's positive where they attract. At a fixed charge the parts share it in the cheapest way that their counted states allow, which may leave a hole (h⁺) or an electron (e⁻) to the crystal. At a given Fermi level each has its own stable charge, and electrons come and go at that level. A neutral defect is the lowest of its neutral state and its charged ones with their carriers given to the crystal, at the band's edge or self-trapped. Each charge has the lowest sites, shape and spin that were found for it, so a level may join states on unlike sites. Levels are thermodynamic. Stable charges, structures and unlabelled values are HSE06's. A level at or just beyond an edge is of a localised state, and may lie inside the real gap, above all where HSE06's is too narrow. Another functional's values are for the same charges, from its own valence band, and may lie outside its own gap. They're left out where no such state was obtained in it, or its lowest isn't counted. A state isn't counted if a carrier has over 30% of its weight spread on the far half of the atoms, so shallow, hydrogen-like levels are missing, and such a donor or acceptor shows as charged across the gap. Nor is one in which the host breaks down at an extreme charge, by joining its anions with more holes than the parts bring or by further atoms leaving their sites, though most that have a milder charge's shape do count, as do most pairs with v_O at +2. Such states weren't searched in full. A state's energy is its cell's less the perfect cell's, with its electrons exchanged at the valence band's top and no reservoir for its atoms. Its nearest atoms are in Å from its middle. An atom's moment is the spin in its share of the cell, which can be a neighbour's dangling bond's. A small v is a vacancy.", "notes_with_values_in_HSE06_unless_they_name_another_method": [], "band_gap_eV": {"HSE06": 1.44, "r2SCAN": 1.0}, "binding_energies": {"at_fixed_charge": [{"reaction": "O_S(0) + H_i(+1) → O_S–H_i(+1)", "binding_eV": {"HSE06": 0.96, "r2SCAN": 0.94, "r2SCAN_in_the_large_cell": 0.94}}, {"reaction": "O_S(0) + H_i(0) → O_S–H_i(0)", "binding_eV": {"HSE06": 0.9, "r2SCAN": 0.77, "r2SCAN_in_the_large_cell": 0.77}}], "by_fermi_level_in_HSE06": [{"fermi_level": "the valence band's top", "reaction": "O_S(0) + H_i(+1) → O_S–H_i(+1)", "binding_eV": {"HSE06": 0.96}}, {"fermi_level": "mid-gap", "reaction": "O_S(0) + H_i(+1) → O_S–H_i(+1)", "binding_eV": {"HSE06": 0.96}}, {"fermi_level": "the conduction band's bottom", "reaction": "O_S(0) + H_i(-1) → O_S–H_i(0) + e⁻", "binding_eV": {"HSE06": 0.66}}], "between_neutral_defects_in_HSE06": {"binding_eV": {"HSE06": 0.9}, "with_their_carriers_in_the_crystal": []}}, "stable_charges_in_HSE06": [1, 0], "charge_transition_levels": [{"transition": "(+1/0)", "above_valence_band_eV": {"HSE06": 1.01, "r2SCAN": 0.82, "r2SCAN_in_the_large_cell": 0.83}, "below_conduction_band_in_HSE06_eV": 0.43}], "parts_alone": {"O_S": {"stable_charges_in_HSE06": [0], "charge_transition_levels": []}, "H_i": {"stable_charges_in_HSE06": [1, 0, -1], "charge_transition_levels": [{"transition": "(+1/0)", "above_valence_band_eV": {"HSE06": 0.95, "r2SCAN": 0.66, "r2SCAN_in_the_large_cell": 0.66}, "below_conduction_band_in_HSE06_eV": 0.49}, {"transition": "(0/-1)", "above_valence_band_eV": {"HSE06": 1.19, "r2SCAN": 0.85, "r2SCAN_in_the_large_cell": 0.83}, "below_conduction_band_in_HSE06_eV": 0.25}]}}, "states": [{"method": "HSE06", "charge": 1, "stable_for_fermi_levels_eV": [0.0, 1.01], "net_spin_μB": 0, "structure": "One H lies between the sites, with 1 O at 0.97 Å, 3 Mo at 2.81 Å and 8 S at 3.09 to 3.20 Å. One O lies 0.40 Å from a 3-fold site of S, with 1 H at 0.97 Å, 3 Mo at 2.16 Å and 1 S at 2.72 Å. Those two atoms are 0.97 Å apart.", "energy_eV": {"HSE06": 320.715}, "of_which_Kumagai_Oba_correction_eV": 0.098, "nearest_atoms": ["H 0.00 0.00 -0.48", "O 0.00 0.00 0.48", "Mo 0.00 -1.81 1.66", "Mo 1.57 0.91 1.66", "Mo -1.57 0.91 1.66", "S 0.00 0.00 3.21", "S -1.58 0.91 -2.98", "S 1.58 0.91 -2.98", "S 0.00 -1.83 -2.98", "S 1.57 -2.72 0.11", "S 1.57 2.72 0.10", "S -1.57 2.72 0.11", "S 3.14 0.00 0.11", "S -3.14 0.00 0.11", "S -1.57 -2.72 0.11"]}, {"method": "HSE06", "charge": 0, "stable_for_fermi_levels_eV": [1.01, 1.44], "net_spin_μB": 1, "structure": "One H lies between the sites, with 1 O at 0.97 Å, 2 Mo at 2.73 to 2.74 Å and 6 S at 2.88 to 3.24 Å. One O lies 0.36 Å from a 3-fold site of S, with 1 H at 0.97 Å and 3 Mo at 2.13 to 2.51 Å. Those two atoms are 0.97 Å apart. Its largest moments, in μB, are 0.76 on Mo.", "energy_eV": {"HSE06": 321.721}, "of_which_Kumagai_Oba_correction_eV": 0, "nearest_atoms": ["H 0.00 0.11 -0.47", "O 0.00 -0.11 0.47", "Mo 1.56 0.61 1.72", "Mo -1.57 0.61 1.72", "Mo -0.01 -2.21 1.84", "S 0.00 -0.33 3.27", "S 1.57 2.43 0.19", "S -1.58 2.43 0.19", "S 1.58 0.59 -2.89", "S -1.58 0.59 -2.89", "S 3.14 -0.32 0.18", "S -3.14 -0.32 0.19", "S 0.00 -2.15 -2.89", "S 1.55 -3.04 0.22", "S -1.56 -3.05 0.22"], "next_state_found": {"method": "HSE06", "higher_by_eV": {"HSE06": 0.02}, "net_spin_μB": 1, "structure": "One O lies 0.41 Å from a 3-fold site of S, with 1 H at 0.97 Å, 3 Mo at 2.16 to 2.20 Å and 1 S at 2.70 Å. One H lies between the sites, with 1 O at 0.97 Å, 3 Mo at 2.79 to 2.84 Å and 8 S at 3.10 to 3.22 Å. Those two atoms are 0.97 Å apart. Its largest moments, in μB, are 0.53 on Mo, 0.50 on Mo and -0.20 on Mo."}}, {"method": "HSE06", "charge": -1, "stable_for_fermi_levels_eV": null, "net_spin_μB": 0, "structure": "One O lies 0.54 Å from a 3-fold site of S, with 1 H at 0.97 Å, 2 Mo at 2.14 Å and 2 S at 2.76 Å. One H lies between the sites, with 1 O at 0.97 Å, 3 Mo at 2.45 to 2.62 Å and 2 S at 2.79 Å. Those two atoms are 0.97 Å apart.", "energy_eV": {"HSE06": 323.304}, "of_which_Kumagai_Oba_correction_eV": 0.19}], "search": {"charges_tried": [-3, -2, -1, 0, 1, 2, 3], "r2SCAN_relaxations_in_the_small_cell": 297, "r2SCAN_relaxations_in_the_main_cell": 20, "HSE06_relaxations": 9}, "host_crystal": {"lattice": "measured (Physical Review B 65, 0921051, 2002), with the atoms relaxed in r²SCAN", "primitive_cell_Å": ["3.1690 0.0000 0.0000", "-1.5845 2.7444 0.0000", "0.0000 0.0000 12.3240"], "atoms_Å": ["Mo 0.0000 1.8296 3.0810", "Mo 1.5845 0.9148 9.2430", "S 0.0000 1.8296 7.6898", "S 1.5845 0.9148 4.6342", "S 1.5845 0.9148 1.5278", "S 0.0000 1.8296 10.7962"], "static_permittivity_in_r2SCAN_xx_yy_zz": [14.9, 14.9, 6.0], "supercells": {"small": {"atoms": 72, "nearest_image_Å": 11}, "main": {"atoms": 120, "nearest_image_Å": 12.7, "matrix": [[4, 0, 0], [0, -1, -1], [3, 5, 0]], "k_point": [0.23, 0.27, 0.25]}, "large": {"atoms": 240, "nearest_image_Å": 17.6}}}, "run_times": ["search of many r²SCAN relaxations, four at a time, in the small cell, 10 runs (72 to 73 atoms): 631 to 2,030 s each on 16 vCPUs (AMD EPYC, Intel Xeon).", "r²SCAN relaxation, in the main cell, 21 runs: 56 to 237 s each on 8 vCPUs (AMD EPYC).", "HSE06 band edges, in the primitive cell (6 atoms): 14 s on 32 vCPUs (AMD EPYC).", "r²SCAN band edges, in the primitive cell, 2 runs (6 atoms): 10 s each on 32 vCPUs (AMD EPYC).", "HSE06 relaxation, in the main cell, 10 runs: 6 to 26 s each on one H100.", "r²SCAN relaxation, in the large cell: 50 s on 32 vCPUs (AMD EPYC).", "r²SCAN relaxation, in the large cell, 3 runs: 5 to 12 s each on one H100."]}